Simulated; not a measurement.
{"series": "On fluorinated monoclinic HfO₂(-111), with 18.3 F per nm², one Hf atom takes one C₂H₅ after another", "what_changes": "their number", "about": "These values are gathered from the members' own records, and the series may have further members that aren't given here. A pair of members is compared in the methods that have both. The methods disagree on it if two put it in opposite orders, each by more than any stated margin, and it's otherwise too close to tell if one is within that margin. Signs are counted likewise. A percentage is null where the mean size is within the margin. Agreement between methods doesn't show that they're right.", "quantities": [{"quantity": "the energy to take up the last ligand from its acid, in eV", "methods_and_checks": ["A model of a step in thermal atomic layer etching. Materials and reagents are varied systematically, so this pair needn't be a known or workable etch. Each value is the energy of its equation's right side less the left, so a large positive one is a very unfavourable step. What isn't in square brackets is a gas. Each gas is the one written molecule, though some would condense or form dimers, as those of Al and Ga do strongly. Plane-wave PAW DFT, with no zero-point terms. Learned potentials proposed the structures, r²SCAN+rVV10 converged them, and any other method is a single point on those. RPBE has no dispersion term, so can put a state that dispersion binds, as it does a large adsorbed molecule, far too high. This sort missed our check against the temperatures at which chlorosilanes and TiCl₄ begin to etch fluoride powders, which tests only an order. Over 17 cases, the energy of an atom's whole removal from one flat face in r²SCAN+rVV10 put 28 of 38 like pairs (74%) in the measured order, where the mark was 75% and chance gives 50%. Those cases rest on seven slabs, and no other ligand or sort of surface was tested. With two or more ligands on the atom, one search alone can miss a far lower form. "], "members": [{"member": "1", "note": "[surface] + C₂H₆ → [Hf with 1 C₂H₅] + HF. It starts from a rebuilt surface, 1.19 eV below the prepared one in r²SCAN+rVV10, in which the Hf atom has already come out onto the surface, 6.3 Å from its site, and has 6 F as neighbours. An O and an F have also traded sites 8 Å from that atom, which gives 0.2 eV of that gain. With 1 C₂H₅, 1 of the surface's own O has changed site. That state's energy includes this, on which the methods can differ much. With 1 C₂H₅, the Hf atom has moved 6.4 Å from its place in the rebuilt surface. The whole face can rebuild to a lower form. Its own record lists a doubt.", "r²SCAN+rVV10": 2.34, "HSE06-D3(BJ)": 2.36, "rev-vdW-DF2": 2.56, "ωB97M-V": 2.3}, {"member": "2", "note": "[Hf with 1 C₂H₅] + C₂H₆ → [Hf with 2 C₂H₅] + HF. It starts from a rebuilt surface, 1.19 eV below the prepared one in r²SCAN+rVV10, in which the Hf atom has already come out onto the surface, 6.3 Å from its site, and has 6 F as neighbours. An O and an F have also traded sites 8 Å from that atom, which gives 0.2 eV of that gain. With 1 C₂H₅, 1 of the surface's own O has changed site. That state's energy includes this, on which the methods can differ much. With 1 C₂H₅, the Hf atom has moved 6.4 Å from its place in the rebuilt surface. With 2 C₂H₅, a form with a ligand on a neighbouring atom may lie lower. With 2 C₂H₅, 1 of the surface's own O has changed site. That state's energy includes this, on which the methods can differ much. With 2 C₂H₅, the Hf atom has moved 6.4 Å from its place in the rebuilt surface. The whole face can rebuild to a lower form. Its own record lists a doubt.", "r²SCAN+rVV10": 2.34, "HSE06-D3(BJ)": 2.22, "rev-vdW-DF2": 2.31, "RPBE": 2.59, "ωB97M-V": 2.27}, {"member": "3", "note": "[Hf with 2 C₂H₅] + C₂H₆ → [Hf with 3 C₂H₅] + HF. It starts from a rebuilt surface, 1.19 eV below the prepared one in r²SCAN+rVV10, in which the Hf atom has already come out onto the surface, 6.3 Å from its site, and has 6 F as neighbours. An O and an F have also traded sites 8 Å from that atom, which gives 0.2 eV of that gain. With 2 C₂H₅, a form with a ligand on a neighbouring atom may lie lower. With 2 C₂H₅, 1 of the surface's own O has changed site. That state's energy includes this, on which the methods can differ much. With 2 C₂H₅, the Hf atom has moved 6.4 Å from its place in the rebuilt surface. With 3 C₂H₅, a form with a ligand on a neighbouring atom may lie lower. With 3 C₂H₅, 1 of the surface's own O has changed site. That state's energy includes this, on which the methods can differ much. With 3 C₂H₅, the Hf atom has moved 6.4 Å from its place in the rebuilt surface. The whole face can rebuild to a lower form. Its own record lists a doubt.", "r²SCAN+rVV10": 2.65, "HSE06-D3(BJ)": 2.43, "rev-vdW-DF2": 2.54, "RPBE": 3.04, "ωB97M-V": 2.57}, {"member": "4", "note": "[Hf with 3 C₂H₅] + C₂H₆ → [Hf with 4 C₂H₅] + HF. It starts from a rebuilt surface, 1.19 eV below the prepared one in r²SCAN+rVV10, in which the Hf atom has already come out onto the surface, 6.3 Å from its site, and has 6 F as neighbours. An O and an F have also traded sites 8 Å from that atom, which gives 0.2 eV of that gain. With 3 C₂H₅, a form with a ligand on a neighbouring atom may lie lower. With 3 C₂H₅, 1 of the surface's own O has changed site. That state's energy includes this, on which the methods can differ much. With 3 C₂H₅, the Hf atom has moved 6.4 Å from its place in the rebuilt surface. With 4 C₂H₅, a form with a ligand on a neighbouring atom may lie lower. With 4 C₂H₅, 1 of the surface's own O has changed site. That state's energy includes this, on which the methods can differ much. With 4 C₂H₅, the Hf atom has moved 6.2 Å from its place in the rebuilt surface. The whole face can rebuild to a lower form. Its own record lists a doubt.", "r²SCAN+rVV10": 3.15, "HSE06-D3(BJ)": 2.98, "rev-vdW-DF2": 3.05, "RPBE": 3.57, "ωB97M-V": 3.04}]}, {"quantity": "the energy for the atom to leave with its ligands, in eV", "methods_and_checks": ["A model of a step in thermal atomic layer etching. Materials and reagents are varied systematically, so this pair needn't be a known or workable etch. Each value is the energy of its equation's right side less the left, so a large positive one is a very unfavourable step. What isn't in square brackets is a gas. Each gas is the one written molecule, though some would condense or form dimers, as those of Al and Ga do strongly. Plane-wave PAW DFT, with no zero-point terms. Learned potentials proposed the structures, r²SCAN+rVV10 converged them, and any other method is a single point on those. RPBE has no dispersion term, so can put a state that dispersion binds, as it does a large adsorbed molecule, far too high. This sort missed our check against the temperatures at which chlorosilanes and TiCl₄ begin to etch fluoride powders, which tests only an order. Over 17 cases, the energy of an atom's whole removal from one flat face in r²SCAN+rVV10 put 28 of 38 like pairs (74%) in the measured order, where the mark was 75% and chance gives 50%. Those cases rest on seven slabs, and no other ligand or sort of surface was tested. With two or more ligands on the atom, one search alone can miss a far lower form. "], "members": [{"member": "1", "note": "[Hf with 1 C₂H₅] → [vacancy] + HfF₃(C₂H₅). It starts from a rebuilt surface, 1.19 eV below the prepared one in r²SCAN+rVV10, in which the Hf atom has already come out onto the surface, 6.3 Å from its site, and has 6 F as neighbours. An O and an F have also traded sites 8 Å from that atom, which gives 0.2 eV of that gain. With 1 C₂H₅, 1 of the surface's own O has changed site. That state's energy includes this, on which the methods can differ much. With 1 C₂H₅, the Hf atom has moved 6.4 Å from its place in the rebuilt surface. The whole face can rebuild to a lower form. Its own record lists a doubt.", "r²SCAN+rVV10": 2.79, "HSE06-D3(BJ)": 2.46, "rev-vdW-DF2": 1.9, "RPBE": -0.2, "ωB97M-V": 2.87}, {"member": "2", "note": "[Hf with 2 C₂H₅] → [vacancy] + HfF₂(C₂H₅)₂. It starts from a rebuilt surface, 1.19 eV below the prepared one in r²SCAN+rVV10, in which the Hf atom has already come out onto the surface, 6.3 Å from its site, and has 6 F as neighbours. An O and an F have also traded sites 8 Å from that atom, which gives 0.2 eV of that gain. With 2 C₂H₅, a form with a ligand on a neighbouring atom may lie lower. With 2 C₂H₅, 1 of the surface's own O has changed site. That state's energy includes this, on which the methods can differ much. With 2 C₂H₅, the Hf atom has moved 6.4 Å from its place in the rebuilt surface. The whole face can rebuild to a lower form. Its own record lists a doubt.", "r²SCAN+rVV10": 2.95, "HSE06-D3(BJ)": 2.62, "rev-vdW-DF2": 2.03, "ωB97M-V": 3.05}, {"member": "3", "note": "[Hf with 3 C₂H₅] → [vacancy] + HfF(C₂H₅)₃. It starts from a rebuilt surface, 1.19 eV below the prepared one in r²SCAN+rVV10, in which the Hf atom has already come out onto the surface, 6.3 Å from its site, and has 6 F as neighbours. An O and an F have also traded sites 8 Å from that atom, which gives 0.2 eV of that gain. With 3 C₂H₅, a form with a ligand on a neighbouring atom may lie lower. With 3 C₂H₅, 1 of the surface's own O has changed site. That state's energy includes this, on which the methods can differ much. With 3 C₂H₅, the Hf atom has moved 6.4 Å from its place in the rebuilt surface. The whole face can rebuild to a lower form. Its own record lists a doubt.", "r²SCAN+rVV10": 2.91, "HSE06-D3(BJ)": 2.7, "rev-vdW-DF2": 2.06, "ωB97M-V": 3.05}, {"member": "4", "note": "[Hf with 4 C₂H₅] → [vacancy] + Hf(C₂H₅)₄. It starts from a rebuilt surface, 1.19 eV below the prepared one in r²SCAN+rVV10, in which the Hf atom has already come out onto the surface, 6.3 Å from its site, and has 6 F as neighbours. An O and an F have also traded sites 8 Å from that atom, which gives 0.2 eV of that gain. With 4 C₂H₅, a form with a ligand on a neighbouring atom may lie lower. With 4 C₂H₅, 1 of the surface's own O has changed site. That state's energy includes this, on which the methods can differ much. With 4 C₂H₅, the Hf atom has moved 6.2 Å from its place in the rebuilt surface. The whole face can rebuild to a lower form. Its own record lists a doubt.", "r²SCAN+rVV10": 2.44, "HSE06-D3(BJ)": 2.27, "rev-vdW-DF2": 1.62, "ωB97M-V": 2.64}]}, {"quantity": "the energy of the whole removal from this site, in eV", "methods_and_checks": ["A model of a step in thermal atomic layer etching. Materials and reagents are varied systematically, so this pair needn't be a known or workable etch. Each value is the energy of its equation's right side less the left, so a large positive one is a very unfavourable step. What isn't in square brackets is a gas. Each gas is the one written molecule, though some would condense or form dimers, as those of Al and Ga do strongly. Plane-wave PAW DFT, with no zero-point terms. Learned potentials proposed the structures, r²SCAN+rVV10 converged them, and any other method is a single point on those. RPBE has no dispersion term, so can put a state that dispersion binds, as it does a large adsorbed molecule, far too high. This sort missed our check against the temperatures at which chlorosilanes and TiCl₄ begin to etch fluoride powders, which tests only an order. Over 17 cases, the energy of an atom's whole removal from one flat face in r²SCAN+rVV10 put 28 of 38 like pairs (74%) in the measured order, where the mark was 75% and chance gives 50%. Those cases rest on seven slabs, and no other ligand or sort of surface was tested. With two or more ligands on the atom, one search alone can miss a far lower form. "], "members": [{"member": "1", "note": "[surface] + C₂H₆ → [vacancy] + HfF₃(C₂H₅) + HF. It starts from a rebuilt surface, 1.19 eV below the prepared one in r²SCAN+rVV10, in which the Hf atom has already come out onto the surface, 6.3 Å from its site, and has 6 F as neighbours. An O and an F have also traded sites 8 Å from that atom, which gives 0.2 eV of that gain. The whole face can rebuild to a lower form. Its own record lists a doubt.", "r²SCAN+rVV10": 5.13, "HSE06-D3(BJ)": 4.82, "rev-vdW-DF2": 4.46, "RPBE": 3.34, "ωB97M-V": 5.16}, {"member": "2", "note": "[surface] + 2 C₂H₆ → [vacancy] + HfF₂(C₂H₅)₂ + 2 HF. It starts from a rebuilt surface, 1.19 eV below the prepared one in r²SCAN+rVV10, in which the Hf atom has already come out onto the surface, 6.3 Å from its site, and has 6 F as neighbours. An O and an F have also traded sites 8 Å from that atom, which gives 0.2 eV of that gain. The whole face can rebuild to a lower form. Its own record lists a doubt.", "r²SCAN+rVV10": 7.63, "HSE06-D3(BJ)": 7.21, "rev-vdW-DF2": 6.9, "RPBE": 5.85, "ωB97M-V": 7.61}, {"member": "3", "note": "[surface] + 3 C₂H₆ → [vacancy] + HfF(C₂H₅)₃ + 3 HF. It starts from a rebuilt surface, 1.19 eV below the prepared one in r²SCAN+rVV10, in which the Hf atom has already come out onto the surface, 6.3 Å from its site, and has 6 F as neighbours. An O and an F have also traded sites 8 Å from that atom, which gives 0.2 eV of that gain. The whole face can rebuild to a lower form. Its own record lists a doubt.", "r²SCAN+rVV10": 10.25, "HSE06-D3(BJ)": 9.72, "rev-vdW-DF2": 9.47, "RPBE": 8.5, "ωB97M-V": 10.18}, {"member": "4", "note": "[surface] + 4 C₂H₆ → [vacancy] + Hf(C₂H₅)₄ + 4 HF. It starts from a rebuilt surface, 1.19 eV below the prepared one in r²SCAN+rVV10, in which the Hf atom has already come out onto the surface, 6.3 Å from its site, and has 6 F as neighbours. An O and an F have also traded sites 8 Å from that atom, which gives 0.2 eV of that gain. The whole face can rebuild to a lower form. Its own record lists a doubt.", "r²SCAN+rVV10": 12.93, "HSE06-D3(BJ)": 12.27, "rev-vdW-DF2": 12.08, "RPBE": 11.17, "ωB97M-V": 12.81}], "agreement": {"margin": 0.03, "all methods but RPBE": {"on_each_member's_sign": {"agree": 4, "disagree": 0}, "on_each_pair's_order": {"agree": 6, "disagree": 0}}, "all methods": {"on_each_member's_sign": {"agree": 4, "disagree": 0}, "on_each_pair's_order": {"agree": 6, "disagree": 0}}, "HSE06-D3(BJ) against r²SCAN+rVV10": {"on_each_member's_sign": {"agree": 4, "disagree": 0}, "on_each_pair's_order": {"agree": 6, "disagree": 0}, "mean_difference": -0.48, "mean_absolute_difference_as_percent_of_the_mean_size": 5.3, "mean_absolute_difference_in_changes_between_members_as_percent_of_their_mean_size": 4.5}, "rev-vdW-DF2 against r²SCAN+rVV10": {"on_each_member's_sign": {"agree": 4, "disagree": 0}, "on_each_pair's_order": {"agree": 6, "disagree": 0}, "mean_difference": -0.757, "mean_absolute_difference_as_percent_of_the_mean_size": 8.4, "mean_absolute_difference_in_changes_between_members_as_percent_of_their_mean_size": 2.3}, "ωB97M-V against r²SCAN+rVV10": {"on_each_member's_sign": {"agree": 4, "disagree": 0}, "on_each_pair's_order": {"agree": 6, "disagree": 0}, "mean_difference": -0.045, "mean_absolute_difference_as_percent_of_the_mean_size": 0.7, "mean_absolute_difference_in_changes_between_members_as_percent_of_their_mean_size": 1.9}, "RPBE against r²SCAN+rVV10": {"on_each_member's_sign": {"agree": 4, "disagree": 0}, "on_each_pair's_order": {"agree": 6, "disagree": 0}, "mean_difference": -1.77, "mean_absolute_difference_as_percent_of_the_mean_size": 19.7, "mean_absolute_difference_in_changes_between_members_as_percent_of_their_mean_size": 0.5}}}, {"quantity": "the energy to take up the last ligand from another reagent, in eV", "methods_and_checks": ["A model of a step in thermal atomic layer etching. Materials and reagents are varied systematically, so this pair needn't be a known or workable etch. Each value is the energy of its equation's right side less the left, so a large positive one is a very unfavourable step. What isn't in square brackets is a gas. Each gas is the one written molecule, though some would condense or form dimers, as those of Al and Ga do strongly. Plane-wave PAW DFT, with no zero-point terms. Learned potentials proposed the structures, r²SCAN+rVV10 converged them, and any other method is a single point on those. RPBE has no dispersion term, so can put a state that dispersion binds, as it does a large adsorbed molecule, far too high. This sort missed our check against the temperatures at which chlorosilanes and TiCl₄ begin to etch fluoride powders, which tests only an order. Over 17 cases, the energy of an atom's whole removal from one flat face in r²SCAN+rVV10 put 28 of 38 like pairs (74%) in the measured order, where the mark was 75% and chance gives 50%. Those cases rest on seven slabs, and no other ligand or sort of surface was tested. With two or more ligands on the atom, one search alone can miss a far lower form. "], "members": [{"member": "1", "note": "[surface] + Zn(C₂H₅)₂ → [Hf with 1 C₂H₅] + ZnF(C₂H₅). It starts from a rebuilt surface, 1.19 eV below the prepared one in r²SCAN+rVV10, in which the Hf atom has already come out onto the surface, 6.3 Å from its site, and has 6 F as neighbours. An O and an F have also traded sites 8 Å from that atom, which gives 0.2 eV of that gain. With 1 C₂H₅, 1 of the surface's own O has changed site. That state's energy includes this, on which the methods can differ much. With 1 C₂H₅, the Hf atom has moved 6.4 Å from its place in the rebuilt surface. The whole face can rebuild to a lower form. Its own record lists a doubt.", "r²SCAN+rVV10": 1.02, "HSE06-D3(BJ)": 1.15, "ωB97M-V": 1.04}, {"member": "2", "note": "[Hf with 1 C₂H₅] + Zn(C₂H₅)₂ → [Hf with 2 C₂H₅] + ZnF(C₂H₅). It starts from a rebuilt surface, 1.19 eV below the prepared one in r²SCAN+rVV10, in which the Hf atom has already come out onto the surface, 6.3 Å from its site, and has 6 F as neighbours. An O and an F have also traded sites 8 Å from that atom, which gives 0.2 eV of that gain. With 1 C₂H₅, 1 of the surface's own O has changed site. That state's energy includes this, on which the methods can differ much. With 1 C₂H₅, the Hf atom has moved 6.4 Å from its place in the rebuilt surface. With 2 C₂H₅, a form with a ligand on a neighbouring atom may lie lower. With 2 C₂H₅, 1 of the surface's own O has changed site. That state's energy includes this, on which the methods can differ much. With 2 C₂H₅, the Hf atom has moved 6.4 Å from its place in the rebuilt surface. The whole face can rebuild to a lower form. Its own record lists a doubt.", "r²SCAN+rVV10": 1.03, "HSE06-D3(BJ)": 1.0, "rev-vdW-DF2": 1.04, "ωB97M-V": 1.0}, {"member": "3", "note": "[Hf with 2 C₂H₅] + Zn(C₂H₅)₂ → [Hf with 3 C₂H₅] + ZnF(C₂H₅). It starts from a rebuilt surface, 1.19 eV below the prepared one in r²SCAN+rVV10, in which the Hf atom has already come out onto the surface, 6.3 Å from its site, and has 6 F as neighbours. An O and an F have also traded sites 8 Å from that atom, which gives 0.2 eV of that gain. With 2 C₂H₅, a form with a ligand on a neighbouring atom may lie lower. With 2 C₂H₅, 1 of the surface's own O has changed site. That state's energy includes this, on which the methods can differ much. With 2 C₂H₅, the Hf atom has moved 6.4 Å from its place in the rebuilt surface. With 3 C₂H₅, a form with a ligand on a neighbouring atom may lie lower. With 3 C₂H₅, 1 of the surface's own O has changed site. That state's energy includes this, on which the methods can differ much. With 3 C₂H₅, the Hf atom has moved 6.4 Å from its place in the rebuilt surface. The whole face can rebuild to a lower form. Its own record lists a doubt.", "r²SCAN+rVV10": 1.34, "HSE06-D3(BJ)": 1.22, "rev-vdW-DF2": 1.27, "ωB97M-V": 1.31}, {"member": "4", "note": "[Hf with 3 C₂H₅] + Zn(C₂H₅)₂ → [Hf with 4 C₂H₅] + ZnF(C₂H₅). It starts from a rebuilt surface, 1.19 eV below the prepared one in r²SCAN+rVV10, in which the Hf atom has already come out onto the surface, 6.3 Å from its site, and has 6 F as neighbours. An O and an F have also traded sites 8 Å from that atom, which gives 0.2 eV of that gain. With 3 C₂H₅, a form with a ligand on a neighbouring atom may lie lower. With 3 C₂H₅, 1 of the surface's own O has changed site. That state's energy includes this, on which the methods can differ much. With 3 C₂H₅, the Hf atom has moved 6.4 Å from its place in the rebuilt surface. With 4 C₂H₅, a form with a ligand on a neighbouring atom may lie lower. With 4 C₂H₅, 1 of the surface's own O has changed site. That state's energy includes this, on which the methods can differ much. With 4 C₂H₅, the Hf atom has moved 6.2 Å from its place in the rebuilt surface. The whole face can rebuild to a lower form. Its own record lists a doubt.", "r²SCAN+rVV10": 1.84, "HSE06-D3(BJ)": 1.77, "rev-vdW-DF2": 1.78, "RPBE": 2.29, "ωB97M-V": 1.78}]}, {"quantity": "the energy of the whole removal from this site by that reagent, in eV", "methods_and_checks": ["A model of a step in thermal atomic layer etching. Materials and reagents are varied systematically, so this pair needn't be a known or workable etch. Each value is the energy of its equation's right side less the left, so a large positive one is a very unfavourable step. What isn't in square brackets is a gas. Each gas is the one written molecule, though some would condense or form dimers, as those of Al and Ga do strongly. Plane-wave PAW DFT, with no zero-point terms. Learned potentials proposed the structures, r²SCAN+rVV10 converged them, and any other method is a single point on those. RPBE has no dispersion term, so can put a state that dispersion binds, as it does a large adsorbed molecule, far too high. This sort missed our check against the temperatures at which chlorosilanes and TiCl₄ begin to etch fluoride powders, which tests only an order. Over 17 cases, the energy of an atom's whole removal from one flat face in r²SCAN+rVV10 put 28 of 38 like pairs (74%) in the measured order, where the mark was 75% and chance gives 50%. Those cases rest on seven slabs, and no other ligand or sort of surface was tested. With two or more ligands on the atom, one search alone can miss a far lower form. "], "members": [{"member": "1", "note": "[surface] + Zn(C₂H₅)₂ → [vacancy] + HfF₃(C₂H₅) + ZnF(C₂H₅). It starts from a rebuilt surface, 1.19 eV below the prepared one in r²SCAN+rVV10, in which the Hf atom has already come out onto the surface, 6.3 Å from its site, and has 6 F as neighbours. An O and an F have also traded sites 8 Å from that atom, which gives 0.2 eV of that gain. The whole face can rebuild to a lower form. Its own record lists a doubt.", "r²SCAN+rVV10": 3.81, "HSE06-D3(BJ)": 3.6, "rev-vdW-DF2": 3.19, "RPBE": 2.06, "ωB97M-V": 3.9}, {"member": "2", "note": "[surface] + 2 Zn(C₂H₅)₂ → [vacancy] + HfF₂(C₂H₅)₂ + 2 ZnF(C₂H₅). It starts from a rebuilt surface, 1.19 eV below the prepared one in r²SCAN+rVV10, in which the Hf atom has already come out onto the surface, 6.3 Å from its site, and has 6 F as neighbours. An O and an F have also traded sites 8 Å from that atom, which gives 0.2 eV of that gain. The whole face can rebuild to a lower form. Its own record lists a doubt.", "r²SCAN+rVV10": 5.0, "HSE06-D3(BJ)": 4.77, "rev-vdW-DF2": 4.37, "RPBE": 3.29, "ωB97M-V": 5.09}, {"member": "3", "note": "[surface] + 3 Zn(C₂H₅)₂ → [vacancy] + HfF(C₂H₅)₃ + 3 ZnF(C₂H₅). It starts from a rebuilt surface, 1.19 eV below the prepared one in r²SCAN+rVV10, in which the Hf atom has already come out onto the surface, 6.3 Å from its site, and has 6 F as neighbours. An O and an F have also traded sites 8 Å from that atom, which gives 0.2 eV of that gain. The whole face can rebuild to a lower form. Its own record lists a doubt.", "r²SCAN+rVV10": 6.29, "HSE06-D3(BJ)": 6.07, "rev-vdW-DF2": 5.67, "RPBE": 4.65, "ωB97M-V": 6.4}, {"member": "4", "note": "[surface] + 4 Zn(C₂H₅)₂ → [vacancy] + Hf(C₂H₅)₄ + 4 ZnF(C₂H₅). It starts from a rebuilt surface, 1.19 eV below the prepared one in r²SCAN+rVV10, in which the Hf atom has already come out onto the surface, 6.3 Å from its site, and has 6 F as neighbours. An O and an F have also traded sites 8 Å from that atom, which gives 0.2 eV of that gain. The whole face can rebuild to a lower form. Its own record lists a doubt.", "r²SCAN+rVV10": 7.65, "HSE06-D3(BJ)": 7.4, "rev-vdW-DF2": 7.01, "RPBE": 6.04, "ωB97M-V": 7.76}], "agreement": {"margin": 0.03, "all methods but RPBE": {"on_each_member's_sign": {"agree": 4, "disagree": 0}, "on_each_pair's_order": {"agree": 6, "disagree": 0}}, "all methods": {"on_each_member's_sign": {"agree": 4, "disagree": 0}, "on_each_pair's_order": {"agree": 6, "disagree": 0}}, "HSE06-D3(BJ) against r²SCAN+rVV10": {"on_each_member's_sign": {"agree": 4, "disagree": 0}, "on_each_pair's_order": {"agree": 6, "disagree": 0}, "mean_difference": -0.228, "mean_absolute_difference_as_percent_of_the_mean_size": 4.0, "mean_absolute_difference_in_changes_between_members_as_percent_of_their_mean_size": 1.0}, "rev-vdW-DF2 against r²SCAN+rVV10": {"on_each_member's_sign": {"agree": 4, "disagree": 0}, "on_each_pair's_order": {"agree": 6, "disagree": 0}, "mean_difference": -0.628, "mean_absolute_difference_as_percent_of_the_mean_size": 11.0, "mean_absolute_difference_in_changes_between_members_as_percent_of_their_mean_size": 0.5}, "ωB97M-V against r²SCAN+rVV10": {"on_each_member's_sign": {"agree": 4, "disagree": 0}, "on_each_pair's_order": {"agree": 6, "disagree": 0}, "mean_difference": 0.1, "mean_absolute_difference_as_percent_of_the_mean_size": 1.8, "mean_absolute_difference_in_changes_between_members_as_percent_of_their_mean_size": 0.6}, "RPBE against r²SCAN+rVV10": {"on_each_member's_sign": {"agree": 4, "disagree": 0}, "on_each_pair's_order": {"agree": 6, "disagree": 0}, "mean_difference": -1.68, "mean_absolute_difference_as_percent_of_the_mean_size": 29.5, "mean_absolute_difference_in_changes_between_members_as_percent_of_their_mean_size": 3.8}}}]}